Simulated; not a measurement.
{"formula": "NbP4S10Cl5", "space_group": "P-1", "property": "spin–orbit splittings at the band edges", "method": {"name": "r²SCAN with spin–orbit coupling", "program": "dft", "known_error": "In our tests on 11 semiconductors with no atom heavier than tellurium, r²SCAN's split-off energies were typically 5% under the measured ones (in Carrier and Wei, arXiv:cond-mat/0403409), while its gaps are usually too narrow, and its spin splittings have had only one test against measurement (Sakano et al., arXiv:1205.3005)."}, "notes": ["The bands, and so the gap, were made self-consistent with spin–orbit coupling, with no atom moved.", "The crystal has an inversion, which with time reversal keeps every level twofold, so no band's spins are split.", "Coordinates of k are in the reciprocal axes of the conventional cell."], "caution": "The crystal's structure or ground state is in some doubt; see the notes after the results.", "structure": {"cell": {"a": 9.532, "b": 10.846, "c": 11.414, "alpha": 71.39, "beta": 68.24, "gamma": 67.61}, "sites": [["Nb", "2i", 0.0467, 0.1334, 0.336], ["P", "2i", 0.0097, 0.3285, 0.7597], ["P", "2i", 0.3026, 0.0422, 0.8416], ["P", "2i", 0.3073, 0.3572, 0.8432], ["P", "2i", 0.3896, 0.2695, 0.5565], ["S", "2i", 0.0611, 0.1208, 0.8506], ["S", "2i", 0.0652, 0.4358, 0.8531], ["S", "2i", 0.1477, 0.3492, 0.5658], ["S", "2i", 0.2103, 0.5984, 0.2312], ["S", "2i", 0.349, 0.854, 0.9267], ["S", "2i", 0.3563, 0.15, 0.9352], ["S", "2i", 0.3548, 0.4549, 0.9299], ["S", "2i", 0.4402, 0.0619, 0.6476], ["S", "2i", 0.4453, 0.3765, 0.6495], ["S", "2i", 0.5119, 0.2886, 0.379], ["Cl", "2i", 0.0739, 0.7852, 0.8228], ["Cl", "2i", 0.1363, 0.7076, 0.5429], ["Cl", "2i", 0.1416, 0.013, 0.5379], ["Cl", "2i", 0.2173, 0.9408, 0.2561], ["Cl", "2i", 0.2321, 0.2435, 0.2585]], "relaxed_in": "r²SCAN+rVV10", "starting_structure": "a calculated one from the Materials Project"}, "values": {"r²SCAN_gap_without_the_coupling_eV": 1.39, "r²SCAN_gap_with_the_coupling_eV": 1.38, "valence_top_at": "Γ", "conduction_bottom_at": "zone-boundary point k = (0, 0.5, 0.5)", "valence_spin_splitting_meV": 0, "valence_spin_splitting_coefficient_α_eV_Å": 0, "conduction_spin_splitting_meV": 0, "conduction_spin_splitting_coefficient_α_eV_Å": 0}, "ground_state": {"method": "r²SCAN+rVV10", "program": "dft", "energy_above_hull_meV_per_atom": 0, "magnetic_order": "none"}, "notes_on_the_results": {"notes": ["Without the coupling, neither edge is a threefold level that lies clear of the other bands, so no split-off energy is given.", "The remaining notes are on the crystal's structure and ground state.", "In our tests on crystals of molecules, so narrow a gap in r²SCAN+rVV10 was typically 25 to 40% narrower than HSE06's."]}, "run_times": {"this_property": ["r²SCAN single point, 2 runs (40 atoms): 6 s (12 k-points) and 36 s (48 k-points) on 16 vCPUs.", "r²SCAN single point with band energies, 2 runs (40 atoms, 12 k-points): 59 s (bands at 73 k-points) and 2.5 min (bands at 75 k-points) on 16 vCPUs (Intel Xeon).", "r²SCAN+SOC single point with band energies (40 atoms, 12 k-points, with a search for the band edges over many further k-points): 26 s on 16 vCPUs (AMD EPYC).", "Together these used 74 vCPU-minutes."]}}